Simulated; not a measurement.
{"title": "Selective deposition: the packing of a layer of OctSH [1-octanethiol] on bare Mo(110)", "series": [{"series": "Selective deposition: a layer of OctSH [1-octanethiol] on each surface", "what_changes": "the surface"}, {"series": "Selective deposition: a layer of each inhibitor on bare Mo(110)", "what_changes": "the inhibitor"}], "layer": "a layer of C₈H₁₇S from OctSH, held by S–Mo bonds", "equation": "OctSH → C₈H₁₇S* + ½ H₂", "notation": "A star marks what is bound to the surface.", "method": {"slab": "The slab was cut from the bulk crystal, with 4 atomic layers. The lowest 2 are held at the bulk's places. Its pattern was then repeated in a wider cell. For this record DFT relaxed all but the 44 held atoms of the slab's 88 (Mo₈₈), in a periodic cell of 12.96 by 13.34 Å at 117° (1.54 nm²) that is 32.5 Å high.", "dft": "Plane-wave PAW DFT, with a cutoff of 510 eV (around which the plane waves fade out), a 2×2 mesh of k-points shifted from Γ by 0.5 and 0.5 of a step, Gaussian smearing of 0.2 eV and a dipole correction. Each gas is one molecule in a box, at the same cutoff. Structures were converged on r²SCAN+rVV10's own forces, nearly always to 0.04 eV/Å, and to 0.1 unless a doubt says otherwise, by our optimiser, in which a learned potential only chooses the next point. Each energy is then a single point with a search for lower electronic states, magnetic ones included. The values in optB88-vdW, rev-vdW-DF2 and RPBE are such single points on r²SCAN+rVV10's structures, and not those methods' own minima or saddles. RPBE has no dispersion term, so can put a state that dispersion binds, as it does a large adsorbed molecule, far too high.", "form": "Its form is the product of a first reaction on the clean face: scission of its S–H bond. Our rule on r²SCAN+rVV10's rates picked it as the likeliest to last, of the forms that were calculated. The hydrogen that it leaves on the face is taken to go as H₂, with no barrier calculated. The fragment may well go on to lose more, which this layer leaves out.", "search": "Molecules were added one at a time, from 981 starts in all, which the potential PET-MAD (PET-MAD-S 1.6, learned from r²SCAN without spin), with D3(BJ) added, relaxed and ranked. The molecules could change their sites, and evenly spaced starts were tried too. The best were also annealed from 450 K with a second learned potential. At each listed coverage DFT took a few steps from the best few of each search, and relaxed the lowest. A lower packing may exist.", "lower_forms": "In r²SCAN+rVV10, the search for a precursor's reactions on this layer found the cell with 8 molecules 0.06 eV lower and the layer with a hole 0.36 eV lower. DFT relaxed each such form, in which molecules or protons have moved. The energies below are the lowest forms', but the structures, their other properties and the run times are the first search's. RPBE wasn't run on all those forms, so some energies lack it."}, "known_errors": ["This method's transition states missed our check against measurements: r²SCAN+rVV10 put 18 of 19, mostly of small molecules on silicon and metals, lower against the gas than experiments do, and was off by 0.38 eV on average (76% of their mean size, or 3.7 decades in a rate at 250 °C), and rev-vdW-DF2 by 0.30 eV (59%). A second check judged r²SCAN+rVV10's mean errors by pass marks that we fixed beforehand. Its measurements are mostly of small molecules, and its desorptions mostly of weakly bound ones, near 200 K. The 55 free-energy barriers to desorption from metals were 22% off, mostly too high, which passes, but is no better than guessing one value for all (rev-vdW-DF2 was 30% off, mostly too low, and misses). Without Au and Ag r²SCAN+rVV10's error is 32%, which would miss. The 31 on bare oxides and graphite were 18% off, which passes (rev-vdW-DF2 was 29% off, and misses). The 20 prefactors of desorption were 1.5 decades off, mostly too high, which only just passes, but is no better than guessing one value for all. The 16 free-energy barriers to a first reaction on metals were 26% off, mostly too low, which misses (rev-vdW-DF2 was 26% off, mostly too low, and misses). The 14 free-energy barriers to a layer's decomposition on metals were 51% off, mostly too high, which misses, and is no better than guessing one value for all (rev-vdW-DF2 was 50% off, and misses). The worst was four times too high, in a perfect layer that left its fragments no free site, and 3 more layers gave no value. The 10 chances that a precursor reacts at a collision were 4.2 decades off, too high in 8, which misses, and is no better than guessing one value for all (rev-vdW-DF2 was 4.0 decades off, too high in 8, and misses). About half of those references are our estimates from the dose that saturates a face, whereas the calculation is for its best site. The 12 chances that H₂ or CH₄ reacts at a collision with a metal were 1.6 decades off, too high in 12, which passes (rev-vdW-DF2 was 1.0 decades off, too high in 10, and passes). The 43 full layers' densities were 27% off, which misses. On metals the outcome was right for 42 of 43 molecules that react on heating, and 18 of 27 that leave whole, which misses. Another 5 of its slowest cases hadn't ended. No rate was checked for a precursor of Mo, Ru or Hf, on a native oxide, or for any precursor on a layer.", "Of 30 random early layers that were searched again, twice as hard and from another seed, 28 (nine on conductors) were compared in r²SCAN+rVV10, as the other two had since been given another form. The full layer's count changed in 10 (36%), by one molecule in seven and by two in three, so its density is rough. At the same coverage the mean energy of adding moved by 0.05 eV on average (4% of its mean size), either way. The first molecule's moved by over 0.1 eV in five, and by 0.69 eV (32%) at most.", "Every molecule takes one form, that of the first on the clean face, and counts only if it lies about as close to the face as that. Later reactions, such as further bonds to the face or cross-links, are left out, as are the barriers to adding each molecule. The cell holds a whole number of molecules, so the density comes in steps of 0.65 per nm². A real layer has disorder and gaps that so small a cell can't show.", "Energies are electronic ones, extrapolated to no smearing, with no zero-point, thermal or entropy terms and no spin–orbit coupling. They hold for this slab and coverage, and the slab's size wasn't varied for this case.", "These are calculated steps on ideal slabs, and no forecast of whether or where a film grows, even where the methods agree. A rule that we built on such steps called 22 of 50 published cases of selective deposition rightly (44%), where always saying “no selectivity” gets 25."], "coverages": {"about": "An energy of adding is the equation's, for each molecule that was added since the row before, and is negative where that is favourable. Heights are those of each molecule's top atom above the clean face's four highest heavy atoms. The hidden share and the widest opening (a circle's diameter) are of the molecules' van der Waals spheres, seen from straight above. The spacing is the mean distance to the nearest molecule's foot. Charges are Bader's, for each molecule's largest fragment. All but the energies are r²SCAN+rVV10's.", "in_order": [{"molecules": 0, "per_nm2": 0.0, "dipole_e_Å": 0.1, "work_function_eV": 4.76}, {"molecules": 1, "per_nm2": 0.7, "energy_of_adding_eV": {"r²SCAN+rVV10": -3.51, "rev-vdW-DF2": -3.21, "optB88-vdW": -3.26, "RPBE": -1.33}, "bonds_to_the_face": {"S–Mo": {"for_each_molecule": 3.0, "mean_Å": 2.44}}, "heights_Å": [4.9], "spacing_Å": 13.0, "hidden_share": 0.33, "widest_opening_Å": 8.8, "charge_e": -0.71, "dipole_e_Å": 0.91, "work_function_eV": 3.8}, {"molecules": 2, "per_nm2": 1.3, "bonds_to_the_face": {"S–Mo": {"for_each_molecule": 3.0, "mean_Å": 2.44}}, "heights_Å": [4.9, 4.9], "spacing_Å": 5.5, "hidden_share": 0.66, "widest_opening_Å": 4.1, "charge_e": -0.75, "dipole_e_Å": 1.25, "work_function_eV": 3.39}, {"molecules": 3, "per_nm2": 2.0, "bonds_to_the_face": {"S–Mo": {"for_each_molecule": 3.3, "mean_Å": 2.49}}, "heights_Å": [4.8, 4.9, 8.0], "spacing_Å": 4.6, "hidden_share": 0.9, "widest_opening_Å": 1.5, "charge_e": -0.72, "dipole_e_Å": 1.42, "work_function_eV": 3.19}, {"molecules": 4, "per_nm2": 2.6, "bonds_to_the_face": {"S–Mo": {"for_each_molecule": 3.5, "mean_Å": 2.51}}, "heights_Å": [5.1, 7.7, 8.6, 9.3], "spacing_Å": 5.4, "hidden_share": 0.98, "widest_opening_Å": 1.1, "charge_e": -0.68, "dipole_e_Å": 1.51, "work_function_eV": 3.07}, {"molecules": 5, "per_nm2": 3.3, "bonds_to_the_face": {"S–Mo": {"for_each_molecule": 3.4, "mean_Å": 2.5}}, "heights_Å": [5.8, 9.8, 9.9, 10.0, 10.9], "spacing_Å": 4.4, "hidden_share": 0.99, "widest_opening_Å": 0.7, "charge_e": -0.67, "dipole_e_Å": 1.63, "work_function_eV": 2.93}, {"molecules": 6, "per_nm2": 3.9, "bonds_to_the_face": {"S–Mo": {"for_each_molecule": 3.3, "mean_Å": 2.48}}, "heights_Å": [9.8, 9.9, 9.9, 10.0, 10.1, 10.6], "spacing_Å": 3.8, "hidden_share": 1.0, "widest_opening_Å": 0.1, "charge_e": -0.67, "dipole_e_Å": 1.79, "work_function_eV": 2.74}, {"molecules": 7, "per_nm2": 4.6, "bonds_to_the_face": {"S–Mo": {"for_each_molecule": 3.1, "mean_Å": 2.49}}, "heights_Å": [11.1, 11.1, 11.3, 11.5, 11.5, 11.6, 11.7], "spacing_Å": 4.5, "hidden_share": 1.0, "widest_opening_Å": 0.0, "charge_e": -0.66, "dipole_e_Å": 1.9, "work_function_eV": 2.6}, {"molecules": 8, "per_nm2": 5.2, "bonds_to_the_face": {"S–Mo": {"for_each_molecule": 3.2, "mean_Å": 2.52}}, "heights_Å": [10.7, 11.3, 12.3, 12.4, 12.4, 12.5, 12.5, 12.5], "spacing_Å": 3.8, "hidden_share": 1.0, "widest_opening_Å": 0.0, "charge_e": -0.64, "dipole_e_Å": 1.96, "work_function_eV": 2.53}, {"molecules": 9, "per_nm2": 5.9, "is": "the full layer", "bonds_to_the_face": {"S–Mo": {"for_each_molecule": 3.0, "mean_Å": 2.52}}, "heights_Å": [12.6, 12.6, 12.6, 12.6, 12.6, 12.6, 12.6, 12.6, 12.6], "spacing_Å": 3.8, "hidden_share": 1.0, "widest_opening_Å": 0.0, "charge_e": -0.62, "dipole_e_Å": 1.89, "work_function_eV": 2.61}, {"molecules": 10, "per_nm2": 6.5, "is": "one more than the full layer", "bonds_to_the_face": {"S–Mo": {"for_each_molecule": 3.0, "mean_Å": 2.46}}, "heights_Å": [12.7, 12.7, 12.7, 12.7, 12.8, 12.8, 12.8, 12.8, 12.9, 12.9], "spacing_Å": 3.4, "hidden_share": 1.0, "widest_opening_Å": 0.0, "charge_e": -0.61, "dipole_e_Å": 2.17, "work_function_eV": 2.28}]}, "full_layer": {"criterion": "By our own criterion the layer is full once further molecules would each gain over 2.0 eV less than the first, on average. That is, roughly and within bounds of our own, how much more weakly a molecule could bind and still be taken up and stay at 200 °C.", "molecules": 9, "per_nm2": 5.9, "count_by_each_method_among_the_listed_coverages": {"r²SCAN+rVV10": 9, "rev-vdW-DF2": 9, "optB88-vdW": 9}}, "values": [{"quantity": "the energy of adding the first molecule", "eV": {"r²SCAN+rVV10": -3.51, "rev-vdW-DF2": -3.21, "optB88-vdW": -3.26, "RPBE": -1.33}, "agreement": "The slab's 3 methods with dispersion agree on the sign, and span 0.30 eV, or 9% of r²SCAN+rVV10's value. RPBE, without dispersion, has the same sign as r²SCAN+rVV10."}, {"quantity": "the mean energy of adding a molecule, up to the full layer", "eV": {"r²SCAN+rVV10": -3.07, "rev-vdW-DF2": -2.85, "optB88-vdW": -3.09, "RPBE": -0.76}, "agreement": "The slab's 3 methods with dispersion agree on the sign, and span 0.24 eV, or 8% of r²SCAN+rVV10's value. RPBE, without dispersion, has the same sign as r²SCAN+rVV10."}], "notes": ["On a 3×3 mesh of k-points, r²SCAN+rVV10 moves the first molecule's energy by +0.00 eV (0%).", "On a 3×3 mesh of k-points, r²SCAN+rVV10 moves the full layer's mean energy by +0.00 eV (0%)."], "structure": {"about": "The full layer as r²SCAN+rVV10 relaxed it, in Å, without the hydrogens on carbon. The vacuum lies along +z.", "cell_in_the_plane": [[12.96, 0.0], [-6.1, 11.86]], "molecules": ["C 6.27 14.09 24.34; C 5.39 14.52 23.18; C 5.53 13.64 21.95; C 4.67 14.10 20.78; C 4.80 13.24 19.53; C 3.88 13.69 18.41; C 4.02 12.90 17.11; C 2.97 13.33 16.11; S 3.14 12.60 14.40", "C 10.36 6.14 24.31; C 9.47 6.58 23.16; C 9.62 5.71 21.91; C 8.75 6.18 20.76; C 8.85 5.32 19.51; C 7.94 5.83 18.40; C 7.96 5.02 17.10; C 6.93 5.60 16.15; S 6.99 5.03 14.40", "C 8.34 10.08 24.35; C 7.43 10.54 23.22; C 7.57 9.71 21.96; C 6.69 10.21 20.82; C 6.81 9.39 19.54; C 5.91 9.90 18.42; C 6.03 9.07 17.15; C 5.11 9.53 16.02; S 5.17 8.30 14.63", "C -1.69 12.77 24.37; C -2.58 13.20 23.21; C -2.42 12.34 21.97; C -3.29 12.79 20.81; C -3.13 11.95 19.55; C -4.05 12.40 18.42; C -3.87 11.60 17.13; C -4.89 12.03 16.09; S -4.76 11.15 14.45", "C 2.39 4.86 24.30; C 1.51 5.29 23.13; C 1.65 4.40 21.91; C 0.80 4.86 20.74; C 0.89 3.97 19.50; C -0.01 4.45 18.38; C 0.02 3.61 17.10; C -1.01 4.16 16.14; S -0.96 3.54 14.39", "C 13.34 8.74 24.36; C 12.43 9.21 23.24; C 12.56 8.38 21.97; C 11.68 8.89 20.83; C 11.79 8.06 19.56; C 10.91 8.58 18.43; C 11.02 7.74 17.17; C 10.11 8.18 16.03; S 10.18 6.88 14.71", "C 3.31 11.44 24.36; C 2.42 11.88 23.20; C 2.56 11.01 21.96; C 1.70 11.47 20.80; C 1.85 10.62 19.55; C 0.94 11.06 18.41; C 1.11 10.24 17.13; C 0.13 10.65 16.06; S 0.23 9.64 14.49", "C 7.38 3.55 24.34; C 6.50 3.96 23.17; C 6.65 3.08 21.94; C 5.79 3.53 20.77; C 5.94 2.66 19.53; C 5.02 3.12 18.40; C 5.15 2.35 17.09; C 4.08 2.81 16.13; S 4.23 2.23 14.38", "C 5.37 7.45 24.32; C 4.47 7.91 23.18; C 4.60 7.07 21.92; C 3.73 7.58 20.77; C 3.82 6.74 19.51; C 2.95 7.25 18.37; C 3.02 6.36 17.14; C 2.12 6.78 15.99; S 2.19 5.43 14.72"], "atoms_of_the_face_that_they_are_bonded_to": "Mo 6.13 6.43 12.63; Mo 4.23 11.31 12.56; Mo 3.85 8.59 12.61; Mo 3.42 5.95 12.64; Mo 8.00 1.61 12.55; Mo 1.55 10.79 12.72; Mo 1.15 8.09 12.60; Mo 0.80 5.38 12.69; Mo 5.67 3.71 12.76; Mo 5.36 1.03 12.56; Mo -1.12 10.22 12.58; Mo -1.53 7.53 12.68; Mo -1.89 4.82 12.59; Mo 3.02 3.21 12.55; Mo 2.69 0.54 12.74; Mo -3.79 9.70 12.59; Mo 8.83 7.00 12.67; Mo 8.39 4.28 12.57; Mo 0.38 2.66 12.57; Mo 0.02 -0.01 12.57; Mo 6.49 9.15 12.70; Mo 10.65 2.12 12.77"}, "run_times": ["search for a layer's packing with the learned potential PET-MAD and D3(BJ), 10 runs (114 to 348 atoms): 302 to 2,279 s each on 32 vCPUs (AMD EPYC, Intel Xeon).", "r²SCAN+rVV10 relaxation, with the learned potential PET-MAD choosing the steps, 3 runs (88 to 296 atoms): 88 to 1,661 s each on 16 vCPUs (AMD EPYC, Intel Xeon).", "r²SCAN+rVV10 single point, with a search for lower electronic states, 13 runs (88 to 348 atoms): 1,126 to 5,949 s each on 16 vCPUs (AMD EPYC, Intel Xeon).", "anneals by molecular dynamics, and relaxations with a learned potential, and not DFT, 10 runs (114 to 348 atoms): 160 to 231 s each on one shared H100.", "r²SCAN+rVV10 start of a relaxation, with the learned potential PET-MAD choosing the steps, 50 runs (114 to 348 atoms): 208 to 2,594 s each on 16 vCPUs (AMD EPYC, Intel Xeon).", "r²SCAN+rVV10 relaxation of a molecule in the DFT code, with the learned potential PET-MAD choosing the steps, 2 runs (2 to 27 atoms): 13 to 75 s each on 8 vCPUs (AMD EPYC, Intel Xeon).", "r²SCAN+rVV10 single point of a molecule in the DFT code, with a search for lower electronic states, 2 runs (2 to 27 atoms): 14 to 110 s each on 8 vCPUs (AMD EPYC, Intel Xeon).", "search for a layer's weakest molecule with the learned potential PET-MAD and D3(BJ) (322 atoms): 177 s on 16 vCPUs (Intel Xeon).", "rev-vdW-DF2 single point, with a search for lower electronic states, 12 runs (88 to 348 atoms): 747 to 2,164 s each on 16 vCPUs (AMD EPYC, Intel Xeon).", "optB88-vdW single point, with a search for lower electronic states, 12 runs (88 to 348 atoms): 580 to 2,998 s each on 16 vCPUs (AMD EPYC, Intel Xeon).", "RPBE single point, with a search for lower electronic states, 12 runs (88 to 348 atoms): 638 to 3,089 s each on 16 vCPUs (AMD EPYC, Intel Xeon).", "rev-vdW-DF2 single point of a molecule in the DFT code, with a search for lower electronic states, 2 runs (2 to 27 atoms): 14 to 62 s each on 8 vCPUs (AMD EPYC).", "optB88-vdW single point of a molecule in the DFT code, with a search for lower electronic states, 2 runs (2 to 27 atoms): 14 to 50 s each on 8 vCPUs (AMD EPYC).", "RPBE single point of a molecule in the DFT code, with a search for lower electronic states, 2 runs (2 to 27 atoms): 7 to 39 s each on 8 vCPUs (AMD EPYC).", "r²SCAN+rVV10 single point, with a search for lower electronic states, 3 runs (88 to 322 atoms): 943 to 2,276 s each on 32 vCPUs (AMD EPYC, Intel Xeon)."]}